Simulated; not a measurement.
{"formula": "NaMgF3", "space_group": "Pnma", "property": "the elastic constants, and the bulk, shear and Young's moduli", "method": {"name": "small strains, starting from the crystal as relaxed in r²SCAN", "program": "our DFT code", "run_in": "r²SCAN", "as_run": ["Our DFT code strained the relaxed crystal, in r²SCAN."], "in_general": "The cell is strained slightly along each independent direction, its atoms are relaxed, and the elastic constants are read from the stresses, in the ground state's own method and magnetic order. The moduli are Hill's means for a dense polycrystal at 0 K. They say how a perfect crystal gives at first, and nothing of when it yields or breaks. Our DFT code, VASP or ABINIT gives the forces and stresses, and our own scripts fit the constants to them. Outside our DFT code they also relax the atoms, and they correct VASP's stress for its cutoff."}, "notes": ["Our DFT code strained the relaxed crystal, in r²SCAN."], "structure": {"cell": {"a": 5.483, "b": 7.623, "c": 5.319}, "sites": [["Na", "4c", 0.0524, 0.25, 0.486], ["Mg", "4a", 0, 0, 0], ["F", "4c", 0.469, 0.25, 0.5951], ["F", "8d", 0.204, 0.5498, 0.7011]], "relaxed_in": "r²SCAN", "starting_structure": "a measured one from the Crystallography Open Database"}, "values": {"bulk_modulus_in_GPa": 78, "shear_modulus_in_GPa": 47, "Young's_modulus_in_GPa": 117}, "notes_on_the_results": {"notes": ["Elastic constants in GPa (atoms relaxed under strains of about 1%, x along a and y in the plane of a and b): C₁₁ = 149, C₁₂ = 44.4, C₁₃ = 55.2, C₂₂ = 148, C₂₃ = 39.7, C₃₃ = 128, C₄₄ = 41.8, C₅₅ = 50.2, C₆₆ = 48.3.", "A polycrystal, by Hill's mean: bulk modulus 78.0 GPa, shear modulus 46.8 GPa, Young's modulus 117 GPa, Poisson's ratio 0.25."]}, "run_times": {"this_calculation": ["Our DFT code, r²SCAN relaxation in a fixed cell for the elastic constants, 7 runs (20 atoms, 90 k-points): from 15 s (3 steps) to 24 s (4 steps) on 16 vCPUs, summing to 2.0 min."]}}